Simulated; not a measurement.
{"formula": "MnSnRuO6", "space_group": "P4_2nm", "property": "effective masses", "method": {"name": "r²SCAN+U without spin–orbit coupling or phonons, as the bare bands' conductivity masses, averaged over each edge's carriers at 300 K", "program": "The DFT code and BoltzTraP2 26.3.1", "known_error": "We have no test on magnets, whose masses depend strongly on the functional and the U."}, "notes": ["A carrier's mass is the harmonic mean over directions.", "The distance to the next band is the least at one k-point, among the states within 0.1 eV of the edge.", "A density-of-states mass is that of one band with both spins which would hold as many carriers.", "Spin–orbit coupling on its heavy atoms can change the masses markedly.", "The moments are held in their order, which a real crystal may have lost at 300 K. Another order, even of nearly the same energy, can halve or double a heavy mass.", "These masses can depend strongly on the U, and with the same U two codes differed by a quarter in one of our tests. Real carriers in such a crystal may hop as small polarons, which are left out.", "Coordinates of k are in the reciprocal axes of the conventional cell.", "The remaining notes are on the crystal's structure and ground state.", "The magnetic orders were compared without spin–orbit coupling, which is strong on Ru, and can change which is lowest.", "r²SCAN+U can choose the wrong magnetic order, or give one to a crystal that really has none."], "caution": "Some of these results are doubtful; see the notes after them.", "values": {"electron_mass_mₑ": 2.0, "electron_masses_by_direction_mₑ": {"in the ab plane": 2.9, "along c": 1.2}, "electron_density_of_states_mass_mₑ": 3.3, "effective_density_of_conduction_states_at_300_K_per_cm3": 1.5e+20, "conduction_bottom_at": "near k = (0.17, 0.17, 0)", "distance_to_the_next_conduction_band_of_its_spin_eV": 0.18, "distance_to_the_conduction_bottom_of_the_other_spin_eV": 1.13, "hole_mass_mₑ": 1.4, "hole_masses_by_direction_mₑ": {"in the ab plane": 3.2, "along c": 0.63}, "hole_density_of_states_mass_mₑ": 3.1, "effective_density_of_valence_states_at_300_K_per_cm3": 1.4e+20, "valence_top_at": "near k = (0.5, 0.29, 0.5)", "distance_to_the_next_valence_band_of_its_spin_eV": 0.38, "distance_to_the_valence_top_of_the_other_spin_eV": 0.53}, "structure": {"cell": {"a": 4.574, "c": 9.219}, "sites": [["Mn", "2a", 0, 0, 0], ["Sn", "2a", 0, 0, 0.3329], ["Ru", "2a", 0, 0, 0.6663], ["O", "4c", 0.1839, 0.1839, 0.8387], ["O", "4c", 0.2007, 0.2007, 0.5031], ["O", "4c", 0.1961, 0.1961, 0.1583]], "relaxed_in": "r²SCAN+U (U = 1.7 eV on Mn)", "starting_structure": "a calculated one from the Alexandria database"}, "ground_state": {"method": "r²SCAN+U", "program": "dft", "energy_above_hull_meV_per_atom": 46, "magnetic_order": "ferrimagnetic"}, "notes_on_the_results": {"notes": ["The gap of these bands, 0.16 eV, is well under HSE06's, 1.42, but HSE06 can overstate the gaps of such compounds, so either may be the nearer.", "The real crystal may be a metal, without these band edges.", "The remaining notes are on the crystal's structure and ground state.", "The crystal has moments on Ru, which has no U, and in our tests on such compounds so narrow a gap in r²SCAN+U was typically a seventh of HSE06's."]}, "run_times": {"this_property": ["r²SCAN+U single point with band energies, 5 runs (18 atoms, 192 k-points, spin-polarised): from 18 s (bands at 40 k-points) to 87 s (bands at 320 k-points) on 16 vCPUs (AMD EPYC), summing to 4.9 min.", "r²SCAN+U single point with band energies (18 atoms, 192 k-points, bands at 2 k-points, spin-polarised): 30 s on 4 vCPUs (AMD EPYC).", "BoltzTraP2, band interpolation and Boltzmann transport (18 atoms, 6 bands, 477 irreducible k-points): 6 s on 4 vCPUs (AMD EPYC).", "Together these used 81 vCPU-minutes."]}}